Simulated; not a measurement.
{"material": "amorphous Si₀.₈Sn₀.₂O₁.₂₂N₀.₅₂ on GaN", "family": "amorphous insulators on GaN and silicon carbide", "design": {"channel": "GaN", "host": "Si", "guest": "Sn", "share": 0.2, "nitrogen": 0.3}, "what": "one cell of amorphous Si₀.₈Sn₀.₂O₁.₂₂N₀.₅₂", "formula": "Sn9N24O54Si36", "method": "Quenched from the melt with the learned potential PET-MAD, which also gave the vibrations, and relaxed with its cell in r²SCAN (our DFT code). The gap with vibrations is from one snapshot, so its difference from the gap at rest is noisy. A gap is at Γ. It passes over one filled level for every 20 anions, and up to as many empty ones that are spread over fewer than ten atoms. The optical permittivity is from r²SCAN in VASP.", "check_against_measurements": {"summary": "Barriers for holes were compared with 18 photoemission values from three groups, mostly of simple oxides on GaN. A change of insulator within one group's values was 0.63 eV off, against 1.03 eV for predicting no change, but among the metal oxides alone it was hardly better than predicting no change. Barriers for electrons failed the same check (1.6 eV off, no better than no change), and oxynitrides, the interface's own dipole and the other properties are unchecked.", "properties": {"barrier for holes": {"bar": "missed, with an error in a change of 0.63 eV, where 0.5 was allowed and predicting no change gives 1.03", "least_change_taken_as_resolved": "0.65 eV"}}, "failed": {"barrier for electrons": "an error in a change of 1.63 eV, against a bar of 0.50 and 1.60 for predicting no change"}}, "known_limit": "Against 12 measured cases on GaN and SiC, ten of this method's conduction edges were within about 0.8 eV, as often high as low. MgO's was about 3 eV too low, and that of an oxide of Al and Ti 1.5 eV too high. So a change in the barrier for electrons between insulators was no better than predicting none.", "caveats": ["By our own rule, a cell is partly crystallised if its cations' strongest Bragg peak is over half a perfect crystal's. Glassy ones have 0.15 to 0.4 of it, and some lie between.", "The hybrid's gaps of these glasses can miss those of real films by about 2 eV either way. Silica's is 9.9 eV against a measured 8.9 (Afanas'ev and Stesmans, 2000), and MgO's barriers on GaN are 2.3 eV for holes and 0.1 for electrons, against a measured 1.2 and 2.8 (Supardan and colleagues, 2019)."], "quench_ps": 13.8, "partly_crystallised": false, "density_g_cm3": 2.97, "optical_permittivity_zz": 2.891, "gap_ev": {"r2scan": 2.92, "hse06": 3.817, "dielectric_dependent_pbe0": 5.425, "dielectric_dependent_pbe0_with_vibrations": 5.333}, "cations": {"Si": {"anions_around": 3.972, "median_bond_angstrom": 1.639}, "Sn": {"anions_around": 4.0, "median_bond_angstrom": 2.058}}, "largest_force_left_ev_angstrom": 0.006, "structure_from_learned_potential": {"lattice_angstrom": [[12.25, 0.0, 0.0], [0.0, 12.25, 0.0], [0.0, 0.0, 12.25]], "sites_fractional": [["O", 0.6576, 0.7402, 0.7284], ["O", 0.2299, 0.0111, 0.8453], ["O", 0.2653, 0.4592, 0.6114], ["Si", 0.3363, 0.1334, 0.6354], ["Sn", 0.5803, 0.4425, 0.6744], ["Si", 0.7251, 0.647, 0.801], ["Si", 0.8027, 0.5229, 0.612], ["O", 0.964, 0.1669, 0.234], ["N", 0.4631, 0.2018, 0.1399], ["O", 0.0757, 0.5368, 0.691], ["Si", 0.5537, 0.7086, 0.6364], ["Si", 0.6154, 0.2541, 0.8574], ["Sn", 0.9227, 0.8292, 0.0833], ["Si", 0.8667, 0.0948, 0.173], ["O", 0.8696, 0.1246, 0.0452], ["O", 0.939, 0.2876, 0.9251], ["Si", 0.0128, 0.4081, 0.6331], ["O", 0.252, 0.0316, 0.6324], ["Si", 0.2006, 0.4489, 0.492], ["O", 0.3376, 0.1976, 0.3237], ["O", 0.126, 0.1926, 0.8582], ["Si", 0.9753, 0.9353, 0.3037], ["Si", 0.9263, 0.0062, 0.7497], ["O", 0.9568, 0.8094, 0.3412], ["Si", 0.4455, 0.9074, 0.2291], ["Si", 0.442, 0.26, 0.2636], ["Si", 0.8923, 0.585, 0.4188], ["O", 0.7529, 0.1313, 0.2327], ["O", 0.6049, 0.6841, 0.1201], ["N", 0.0759, 0.4028, 0.5164], ["O", 0.607, 0.7173, 0.5141], ["O", 0.2182, 0.5741, 0.0088], ["Si", 0.8572, 0.183, 0.9292], ["O", 0.4636, 0.1023, 0.6177], ["O", 0.2623, 0.467, 0.8258], ["N", 0.4432, 0.9392, 0.09], ["O", 0.0088, 0.7353, 0.7259], ["Si", 0.2492, 0.1449, 0.8587], ["O", 0.4915, 0.9989, 0.8794], ["N", 0.5557, 0.2216, 0.3323], ["N", 0.0165, 0.7092, 0.1537], ["O", 0.2279, 0.5615, 0.4267], ["Si", 0.4405, 0.4524, 0.1278], ["Si", 0.4092, 0.2462, 0.0177], ["Si", 0.2108, 0.8574, 0.2442], ["Si", 0.8553, 0.3526, 0.4704], ["N", 0.3113, 0.1555, 0.9781], ["Sn", 0.597, 0.1061, 0.1913], ["O", 0.7228, 0.3268, 0.4457], ["O", 0.8825, 0.8938, 0.8039], ["N", 0.3532, 0.3876, 0.0285], ["O", 0.4749, 0.8084, 0.6741], ["O", 0.0555, 0.9928, 0.7225], ["O", 0.8417, 0.6913, 0.8389], ["Si", 0.6622, 0.7342, 0.0129], ["O", 0.8738, 0.4563, 0.3903], ["Si", 0.6393, 0.2293, 0.4327], ["Si", 0.0589, 0.3052, 0.8717], ["Sn", 0.6983, 0.4536, 0.9922], ["O", 0.2625, 0.3666, 0.4104], ["N", 0.6661, 0.1319, 0.5254], ["O", 0.2983, 0.2086, 0.5366], ["N", 0.7339, 0.5341, 0.7282], ["O", 0.731, 0.2212, 0.9159], ["O", 0.3084, 0.7482, 0.5161], ["Si", 0.2344, 0.7455, 0.6288], ["O", 0.8616, 0.0281, 0.6402], ["O", 0.2181, 0.845, 0.711], ["N", 0.136, 0.1733, 0.3729], ["N", 0.1231, 0.4651, 0.2062], ["N", 0.3191, 0.9385, 0.2787], ["O", 0.5088, 0.2321, 0.9299], ["Si", 0.5439, 0.9566, 0.9965], ["O", 0.6128, 0.1961, 0.7385], ["N", 0.1068, 0.9478, 0.2679], ["N", 0.8708, 0.399, 0.6045], ["Si", 0.998, 0.1591, 0.3651], ["Si", 0.0209, 0.6524, 0.6246], ["O", 0.5457, 0.979, 0.278], ["O", 0.619, 0.3871, 0.8473], ["Si", 0.249, 0.2377, 0.4185], ["O", 0.1286, 0.3824, 0.9544], ["O", 0.6366, 0.9853, 0.6875], ["N", 0.8944, 0.9571, 0.1874], ["O", 0.465, 0.7767, 0.2529], ["O", 0.5829, 0.6115, 0.3276], ["Si", 0.9408, 0.7779, 0.8302], ["Si", 0.1841, 0.9692, 0.7264], ["O", 0.3172, 0.191, 0.7537], ["Sn", 0.5636, 0.8833, 0.7879], ["Si", 0.2099, 0.6897, 0.4411], ["Si", 0.2215, 0.524, 0.7156], ["Si", 0.5195, 0.6621, 0.2192], ["N", 0.5989, 0.8365, 0.9463], ["N", 0.9036, 0.6112, 0.5611], ["N", 0.0176, 0.794, 0.9435], ["Sn", 0.2925, 0.9956, 0.0559], ["Si", 0.0385, 0.7168, 0.2888], ["O", 0.5626, 0.4354, 0.0824], ["N", 0.2247, 0.838, 0.1009], ["Si", 0.594, 0.1016, 0.6459], ["N", 0.9462, 0.0291, 0.4015], ["N", 0.9148, 0.2303, 0.452], ["O", 0.0411, 0.3457, 0.7465], ["O", 0.4281, 0.5795, 0.1679], ["O", 0.4207, 0.3883, 0.2444], ["Si", 0.2431, 0.4532, 0.9594], ["Sn", 0.8306, 0.0912, 0.5013], ["O", 0.506, 0.5921, 0.6673], ["O", 0.8984, 0.1026, 0.8343], ["O", 0.7013, 0.5304, 0.5171], ["Sn", 0.208, 0.0818, 0.2466], ["O", 0.0049, 0.6104, 0.3584], ["O", 0.637, 0.0339, 0.0504], ["Si", 0.665, 0.6304, 0.4307], ["Sn", 0.1369, 0.7139, 0.036], ["O", 0.6613, 0.6298, 0.9205], ["O", 0.7857, 0.6564, 0.3795], ["N", 0.1368, 0.3774, 0.201], ["O", 0.2603, 0.6489, 0.7161], ["O", 0.7836, 0.7627, 0.0486], ["N", 0.1205, 0.7094, 0.5507], ["N", 0.1755, 0.7415, 0.3171]]}, "structure_after_r2scan": {"lattice_angstrom": [[12.047, 0.196, -0.233], [0.196, 12.578, -0.071], [-0.233, -0.071, 12.107]], "sites_fractional": [["O", 0.6636, 0.7457, 0.7224], ["O", 0.2413, 0.0111, 0.8512], ["O", 0.2733, 0.464, 0.6193], ["Si", 0.3396, 0.1217, 0.6329], ["Sn", 0.577, 0.4575, 0.6731], ["Si", 0.728, 0.6512, 0.7986], ["Si", 0.8035, 0.5255, 0.6096], ["O", 0.9633, 0.1636, 0.2237], ["N", 0.4713, 0.2092, 0.1404], ["O", 0.0777, 0.5371, 0.695], ["Si", 0.5549, 0.719, 0.6295], ["Si", 0.6106, 0.264, 0.8548], ["Sn", 0.9173, 0.8277, 0.0849], ["Si", 0.8652, 0.0908, 0.1635], ["O", 0.8713, 0.112, 0.0326], ["O", 0.9411, 0.2762, 0.9215], ["Si", 0.0168, 0.4106, 0.6345], ["O", 0.2545, 0.0238, 0.6358], ["Si", 0.207, 0.4473, 0.497], ["O", 0.336, 0.2041, 0.3125], ["O", 0.1275, 0.1883, 0.8465], ["Si", 0.9772, 0.9373, 0.3052], ["Si", 0.9265, 0.9987, 0.7473], ["O", 0.9595, 0.817, 0.3484], ["Si", 0.4492, 0.9073, 0.2259], ["Si", 0.4455, 0.2642, 0.2649], ["Si", 0.8935, 0.5848, 0.4171], ["O", 0.7531, 0.1334, 0.223], ["O", 0.5939, 0.6796, 0.1076], ["N", 0.0825, 0.4025, 0.52], ["O", 0.6056, 0.7211, 0.5062], ["O", 0.2013, 0.5647, 0.0182], ["Si", 0.856, 0.1785, 0.9208], ["O", 0.4691, 0.0891, 0.6162], ["O", 0.2596, 0.4652, 0.8352], ["N", 0.4391, 0.9441, 0.0869], ["O", 0.0106, 0.7343, 0.7295], ["Si", 0.2557, 0.1452, 0.8567], ["O", 0.4864, 0.0008, 0.873], ["N", 0.555, 0.2158, 0.3407], ["N", 0.0147, 0.7125, 0.1603], ["O", 0.2286, 0.5558, 0.4295], ["Si", 0.442, 0.4528, 0.1327], ["Si", 0.4091, 0.25, 0.0181], ["Si", 0.2175, 0.8516, 0.2512], ["Si", 0.8581, 0.3572, 0.4666], ["N", 0.3121, 0.1609, 0.9812], ["Sn", 0.5953, 0.102, 0.1911], ["O", 0.7232, 0.3315, 0.4453], ["O", 0.8824, 0.8939, 0.8057], ["N", 0.3526, 0.3873, 0.0355], ["O", 0.4804, 0.8236, 0.6633], ["O", 0.0602, 0.9849, 0.7337], ["O", 0.8446, 0.6953, 0.8427], ["Si", 0.6563, 0.7347, 0.0087], ["O", 0.8755, 0.459, 0.3872], ["Si", 0.6424, 0.2347, 0.4408], ["Si", 0.0603, 0.2988, 0.8707], ["Sn", 0.6981, 0.4587, 0.9953], ["O", 0.2722, 0.3624, 0.4207], ["N", 0.6773, 0.1404, 0.5344], ["O", 0.2997, 0.193, 0.5305], ["N", 0.737, 0.5391, 0.7267], ["O", 0.7295, 0.2263, 0.9136], ["O", 0.3156, 0.7329, 0.5303], ["Si", 0.2389, 0.7384, 0.6405], ["O", 0.8732, 0.0049, 0.6254], ["O", 0.2279, 0.8415, 0.7184], ["N", 0.1383, 0.1752, 0.3636], ["N", 0.0007, 0.4242, 0.173], ["N", 0.3248, 0.9363, 0.2851], ["O", 0.5063, 0.2419, 0.9275], ["Si", 0.5388, 0.9578, 0.9929], ["O", 0.6042, 0.2069, 0.7341], ["N", 0.1107, 0.9428, 0.2715], ["N", 0.8741, 0.404, 0.6017], ["Si", 0.9978, 0.1619, 0.3571], ["Si", 0.0221, 0.6516, 0.6279], ["O", 0.5537, 0.9749, 0.2747], ["O", 0.6142, 0.3938, 0.8463], ["Si", 0.2524, 0.2378, 0.4137], ["O", 0.1298, 0.3717, 0.958], ["O", 0.6536, 0.9974, 0.7011], ["N", 0.8937, 0.9571, 0.1852], ["O", 0.4682, 0.7788, 0.2456], ["O", 0.5805, 0.6107, 0.3196], ["Si", 0.9425, 0.779, 0.8331], ["Si", 0.1916, 0.9637, 0.7315], ["O", 0.3223, 0.1829, 0.7504], ["Sn", 0.5705, 0.8927, 0.7823], ["Si", 0.2145, 0.6815, 0.4495], ["Si", 0.2235, 0.5248, 0.7239], ["Si", 0.5146, 0.6624, 0.2103], ["N", 0.5952, 0.8392, 0.9418], ["N", 0.9039, 0.6103, 0.5612], ["N", 0.0189, 0.7943, 0.9507], ["Sn", 0.2821, 0.9957, 0.0468], ["Si", 0.0388, 0.7215, 0.2968], ["O", 0.5658, 0.4395, 0.0878], ["N", 0.237, 0.8262, 0.1098], ["Si", 0.6003, 0.1053, 0.6491], ["N", 0.9501, 0.0377, 0.3959], ["N", 0.9178, 0.2349, 0.4472], ["O", 0.0419, 0.35, 0.7494], ["O", 0.421, 0.5791, 0.1659], ["O", 0.4289, 0.3913, 0.2508], ["Si", 0.2374, 0.4488, 0.9678], ["Sn", 0.8423, 0.0984, 0.5042], ["O", 0.5068, 0.6085, 0.6643], ["O", 0.8882, 0.1026, 0.8174], ["O", 0.7002, 0.5348, 0.5114], ["Sn", 0.2112, 0.0694, 0.2516], ["O", 0.0054, 0.616, 0.3612], ["O", 0.6339, 0.0313, 0.0487], ["Si", 0.6636, 0.6329, 0.4249], ["Sn", 0.1386, 0.7105, 0.0481], ["O", 0.6604, 0.6355, 0.9135], ["O", 0.7843, 0.6564, 0.3751], ["N", 0.0825, 0.4044, 0.2107], ["O", 0.2616, 0.6461, 0.7326], ["O", 0.7769, 0.7594, 0.0593], ["N", 0.1237, 0.704, 0.5575], ["N", 0.18, 0.7414, 0.3272]]}, "run_times": ["r²SCAN and HSE06 on the channel's crystal in our DFT code (4 atoms): 11 s on 16 vCPUs (Intel Xeon).", "melt, quench and vibrations of the glass with PET-MAD, 6 runs (123 atoms): 2,297 to 3,417 s each on 4 vCPUs (AMD EPYC).", "r²SCAN relaxation of the glass in our DFT code, 4 runs (123 atoms): 362 to 623 s each on 16 vCPUs (Intel Xeon).", "levels of the glass in our DFT code, once with HSE06 and twice with dielectric-dependent PBE0, 4 runs (123 atoms): 435 to 542 s each on 16 vCPUs (Intel Xeon).", "r²SCAN relaxation of the glass in our DFT code, with no result, 2 runs: 536 to 1,487 s each on 16 vCPUs (Intel Xeon).", "melt and quench of the insulator on the channel with PET-MAD, 10 runs (299 atoms): 1,091 to 2,646 s each on 16 vCPUs (AMD EPYC, Intel Xeon).", "r²SCAN relaxation of the stack in our DFT code, 10 runs (389 atoms): 500 to 1,036 s each on 16 vCPUs (Intel Xeon)."]}